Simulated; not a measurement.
{"material": "amorphous SiO₂/largely crystalline HfO₂ with an oxide layer of 50% Be and 50% C, at 3.6×10¹⁴ cations/cm²", "family": "thinner and thicker dipole layers between amorphous silica and largely crystalline hafnia", "design": {"dopant": "Be", "codopant": "C", "share": 50, "cations": 4}, "added_cations_1e14_per_cm2": {"Be": 1.81, "C": 1.81}, "method": "Learned potentials made this structure. NEP89 quenched the two films, and PET-MAD relaxed them, and then, with every mass set to 25 u, melted the middle of the stack at 5000 K, held it at 3200 K for 4.5 ps, cooled it to 1400 K in 9 ps and then to 100 K, and relaxed it. r²SCAN at 500 eV (PAW, Γ point, dipole correction) then relaxed it for up to 12 steps, towards 0.12 eV/Å. Atoms tagged 0 stayed where the potentials put them, and those tagged 2 moved as one body. The undoped stacks' and crystalline oxides' values were calculated beforehand in the DFT code, with the same PAW files. A threshold shift is the vacuum step of a blank, which is the same stack with a layer of HfO₂, less this stack's. In trials with C alone, at eight cations a cell, no chain of bonds joined the silica to the hafnia in 12 of 16 cells. The shift of such a cell is that of two separate faces with the oxide between them, and not of a bonded gate stack. About half of the carbon was free CO₂. The blank's layer has as many cations as this one. What HSE06 adds to the blank is taken from a blank with eight. No cell was tested for whether bonds still join the silica to the hafnia.", "check_against_measurements": "At this dose the method failed its check. With La, Al and Y, mean shifts from the blank were 0.165 V off, where predicting no shift gives 0.166, though the three came out in the measured order. From the stack with no layer, which wasn't the check's zero, they were 0.05 V off. The measured values were interpolated or scaled from other doses, and the other elements and quantities are unchecked at this one. No measured shift was compared for Be. No measured shift was compared for C.", "limits": "There is no silicon channel, gate metal or fixed charge, and the layer was put at the interface by hand. The potentials have no explicit long-range electrostatics. PET-MAD's energies favour large dipoles more than r²SCAN's do, so it probably exaggerates differences between layers. The slab's free faces can set its gap. The melt's height is fixed by an assumed volume for each oxide, which the added thickness mostly repeats.", "note": "This is one small glass. Its step scatters from glass to glass by 0.6 to 1.2 V, depending on the layer, so only the mean of many is a prediction. A state's shares are as the DFT code divides it among the atoms, and another division would give other shares.", "zero_of_the_shifts": "The blank only adds HfO₂ to HfO₂, which should shift nothing, yet its vacuum step lies 0.21 ± 0.05 V from that of the stack with no layer, for an unknown cause. So the zero of these shifts is unsure by about that much, and those from the blank were mostly more negative than the measured ones. This layer's mean shift is negative from the blank and positive from the stack with no layer, so the calculation doesn't show which way it moves a threshold.", "threshold_shift_of_all_cells_V": {"mean": -0.078, "standard_error": 0.097, "cells": 120, "mean_from_the_stack_with_no_layer": 0.145}, "r2SCAN": {"vacuum_step_hafnia_less_silica_eV": -1.994, "slab_gap_eV": 3.993, "highest_filled_state_shares": {"O": 0.94, "Si": 0.0, "Hf": 0.05, "C": 0.0, "Be": 0.0}, "lowest_empty_state_shares": {"O": 0.4, "Si": 0.0, "Hf": 0.6, "C": 0.0, "Be": 0.0}, "threshold_shift_V": 0.334, "largest_force_left_eV_per_angstrom": 0.422, "dopants": {"Be": {"effective_coordination_number": 2.52, "oxygen_bond_angstrom": 1.534, "share_of_its_oxygens_on_Si": 0.4, "share_of_its_oxygens_on_Hf": 0.6}, "C": {"effective_coordination_number": 1.99, "oxygen_bond_angstrom": 1.161, "share_of_its_oxygens_on_Si": 0.0, "share_of_its_oxygens_on_Hf": 0.25}}, "Si_O_Si_bridges": 43, "oxygens_on_one_Si": 10, "O_O_bonds": 0}, "structure_from_the_learned_potentials": {"cell_angstrom": [10.5, 10.5, 28.0], "elements": "O Si O O O O Si O O O Si O O O Si O O Si O Si O Si O O O Si O Si Si O Si Si O O O O Si O O O O O Si O O O O O Si Si Si Si O O O O O O O O Si O O Si Si Si O O Si O Si O O Hf O Hf Hf Hf Hf O Hf O Hf Hf O O Hf O Hf O Hf O Hf O O Hf O O O Hf O Hf O O O O O O O O O O Hf O O O O O O O O O O O Hf Hf Hf O Hf O O Hf O O O O Hf O Hf O Hf O O O O O O O O C O Be Be C", "tags": "0101000010011010010001010111010000100011110111101101010110111110100100111122112212211212121122221111122122211221212221111222122111121211122221211111111111", "positions_angstrom": [[2.121, 7.28, 5.387], [6.433, 9.476, 9.924], [10.264, 1.556, 8.122], [4.155, 0.155, 15.14], [2.691, 8.242, 7.877], [8.355, 8.876, 6.942], [4.831, 10.38, 6.271], [0.05, 10.174, 6.161], [8.331, 6.894, 15.681], [6.27, 8.581, 8.51], [0.687, 0.964, 6.898], [2.37, 9.084, 10.965], [1.35, 2.205, 10.001], [10.127, 7.461, 5.758], [1.354, 7.941, 11.422], [0.096, 8.623, 8.174], [5.405, 4.219, 6.537], [5.288, 5.289, 10.368], [1.073, 3.748, 7.727], [0.381, 2.865, 8.881], [3.674, 9.359, 5.692], [0.046, 4.442, 11.109], [3.021, 3.514, 5.864], [7.864, 8.997, 10.623], [0.8, 4.905, 5.403], [4.144, 3.171, 11.99], [3.263, 6.832, 15.633], [2.93, 10.391, 14.143], [0.868, 6.426, 5.971], [4.689, 3.781, 10.547], [1.425, 3.586, 6.152], [3.498, 0.993, 8.494], [4.831, 1.484, 5.797], [4.603, 10.494, 7.863], [6.506, 0.606, 10.027], [6.742, 6.724, 6.78], [9.913, 8.779, 6.712], [4.023, 2.496, 8.096], [3.561, 0.684, 10.084], [2.751, 2.387, 12.121], [9.608, 1.68, 14.294], [9.444, 5.534, 11.516], [6.857, 8.356, 7.024], [4.061, 6.242, 10.896], [2.052, 6.883, 12.454], [9.948, 3.9, 9.688], [6.701, 5.425, 11.303], [1.055, 6.288, 7.59], [2.861, 5.616, 11.828], [8.024, 5.787, 12.277], [1.317, 7.613, 8.48], [8.679, 8.712, 12.0], [0.813, 2.128, 5.749], [10.401, 8.482, 12.003], [2.126, 0.716, 7.641], [3.674, 10.484, 12.682], [0.778, 0.64, 12.172], [6.137, 9.443, 6.028], [0.136, 3.159, 12.115], [1.128, 7.188, 10.011], [3.705, 9.95, 11.163], [1.631, 4.863, 11.03], [3.694, 4.572, 12.788], [5.452, 5.758, 7.15], [9.192, 5.672, 15.07], [3.242, 7.932, 6.359], [4.287, 6.706, 6.544], [5.082, 9.142, 10.815], [4.372, 2.923, 6.552], [5.309, 5.519, 8.757], [1.264, 2.049, 11.629], [8.003, 7.367, 12.574], [9.05, 4.625, 16.442], [7.459, 6.041, 17.213], [2.428, 3.419, 20.592], [4.178, 4.833, 21.078], [4.103, 5.774, 17.03], [9.502, 3.62, 18.278], [4.178, 10.08, 21.091], [5.932, 5.945, 20.797], [5.739, 8.321, 18.515], [9.427, 3.415, 20.596], [0.678, 4.83, 21.078], [2.285, 8.414, 18.534], [1.164, 7.222, 17.508], [2.428, 0.693, 20.795], [0.163, 10.097, 13.785], [4.177, 8.706, 22.563], [0.814, 0.353, 17.001], [7.674, 3.457, 22.55], [4.189, 0.287, 17.1], [1.655, 0.791, 14.782], [9.429, 2.164, 22.18], [2.427, 8.667, 20.608], [4.174, 3.461, 22.548], [0.679, 10.078, 21.091], [7.91, 2.292, 18.412], [7.735, 7.432, 18.659], [7.819, 9.853, 19.018], [1.426, 7.543, 15.544], [4.201, 4.291, 18.922], [7.68, 4.831, 21.081], [0.677, 6.265, 22.608], [0.399, 2.335, 17.734], [4.178, 1.022, 22.608], [5.925, 3.42, 20.594], [5.925, 8.668, 20.608], [0.638, 4.581, 18.982], [6.16, 9.174, 13.959], [0.678, 1.02, 22.609], [0.681, 3.459, 22.548], [0.808, 9.908, 18.854], [2.428, 7.412, 22.187], [2.673, 4.392, 16.831], [7.683, 6.264, 22.611], [9.428, 0.688, 20.8], [5.93, 0.693, 20.797], [0.202, 6.125, 14.78], [2.712, 1.494, 17.684], [6.0, 9.69, 17.114], [2.51, 9.464, 16.847], [9.429, 5.943, 20.793], [9.426, 8.664, 20.606], [4.178, 6.266, 22.607], [7.536, 0.575, 17.437], [7.676, 10.078, 21.093], [5.928, 2.168, 22.178], [7.696, 4.731, 18.899], [2.227, 3.348, 18.35], [5.806, 7.07, 16.943], [5.611, 1.715, 17.503], [2.429, 2.169, 22.177], [4.17, 9.743, 18.956], [2.427, 5.945, 20.792], [7.925, 2.46, 12.912], [9.322, 0.492, 16.799], [6.044, 3.39, 18.467], [7.678, 1.019, 22.613], [9.43, 7.411, 22.187], [0.678, 8.706, 22.563], [5.93, 7.414, 22.189], [3.955, 7.157, 18.578], [7.673, 8.705, 22.564], [5.927, 4.607, 16.89], [7.058, 0.487, 15.096], [8.316, 5.096, 13.762], [5.363, 2.141, 12.236], [2.017, 9.005, 13.938], [8.732, 9.886, 13.091], [6.596, 10.07, 14.52], [0.152, 9.234, 15.628], [8.652, 8.517, 19.198], [5.984, 1.535, 11.035], [8.773, 2.082, 13.582]]}, "structure_after_r2SCAN": {"cell_angstrom": [10.5, 10.5, 28.0], "elements": "O Si O O O O Si O O O Si O O O Si O O Si O Si O Si O O O Si O Si Si O Si Si O O O O Si O O O O O Si O O O O O Si Si Si Si O O O O O O O O Si O O Si Si Si O O Si O Si O O Hf O Hf Hf Hf Hf O Hf O Hf Hf O O Hf O Hf O Hf O Hf O O Hf O O O Hf O Hf O O O O O O O O O O Hf O O O O O O O O O O O Hf Hf Hf O Hf O O Hf O O O O Hf O Hf O Hf O O O O O O O O C O Be Be C", "tags": "0101000010011010010001010111010000100011110111101101010110111110100100111122112212211212121122221111122122211221212221111222122111121211122221211111111111", "positions_angstrom": [[2.121, 7.28, 5.387], [6.35, 9.424, 9.938], [10.264, 1.556, 8.122], [3.816, 0.055, 15.034], [2.691, 8.242, 7.877], [8.355, 8.876, 6.942], [4.831, 10.38, 6.271], [0.05, 10.174, 6.161], [7.909, 6.72, 15.48], [6.27, 8.581, 8.51], [0.687, 0.964, 6.898], [2.255, 9.046, 10.907], [1.368, 2.243, 9.992], [10.127, 7.461, 5.758], [1.263, 7.898, 11.408], [0.096, 8.623, 8.174], [5.405, 4.219, 6.537], [5.19, 5.225, 10.337], [1.073, 3.748, 7.727], [0.381, 2.865, 8.881], [3.674, 9.359, 5.692], [-0.012, 4.424, 11.085], [3.021, 3.514, 5.864], [7.756, 8.798, 10.548], [0.8, 4.905, 5.403], [4.084, 3.12, 12.004], [2.857, 6.731, 15.413], [2.643, 10.352, 13.979], [0.868, 6.426, 5.971], [4.581, 3.727, 10.548], [1.425, 3.586, 6.152], [3.498, 0.993, 8.494], [4.831, 1.484, 5.797], [4.603, 10.494, 7.863], [6.473, 0.523, 10.214], [6.742, 6.724, 6.78], [9.913, 8.779, 6.712], [4.023, 2.496, 8.096], [3.491, 0.653, 10.063], [2.689, 2.318, 12.16], [9.096, 1.753, 13.918], [9.359, 5.489, 11.487], [6.857, 8.356, 7.024], [3.981, 6.19, 10.879], [1.954, 6.831, 12.439], [9.901, 3.866, 9.669], [6.61, 5.341, 11.222], [1.055, 6.288, 7.59], [2.788, 5.574, 11.814], [7.9, 5.68, 12.188], [1.317, 7.613, 8.48], [8.534, 8.573, 11.93], [0.813, 2.128, 5.749], [10.262, 8.412, 11.953], [2.126, 0.716, 7.641], [3.528, 10.421, 12.606], [0.605, 0.631, 12.022], [6.137, 9.443, 6.028], [0.09, 3.152, 12.102], [1.063, 7.141, 9.994], [3.61, 9.894, 11.09], [1.567, 4.835, 11.003], [3.607, 4.529, 12.783], [5.452, 5.758, 7.15], [8.842, 5.512, 14.942], [3.242, 7.932, 6.359], [4.287, 6.706, 6.544], [4.96, 9.048, 10.751], [4.372, 2.923, 6.552], [5.309, 5.519, 8.757], [1.213, 2.041, 11.601], [7.901, 7.245, 12.576], [8.636, 4.491, 16.299], [6.982, 5.915, 17.001], [1.894, 3.288, 20.39], [3.644, 4.702, 20.876], [3.629, 5.647, 16.812], [8.999, 3.476, 18.108], [3.644, 9.949, 20.889], [5.398, 5.814, 20.596], [5.265, 8.192, 18.305], [8.893, 3.284, 20.394], [0.144, 4.699, 20.876], [1.816, 8.285, 18.342], [0.735, 7.087, 17.279], [1.894, 0.562, 20.593], [-0.088, 10.066, 13.585], [3.643, 8.575, 22.361], [0.331, 0.238, 16.845], [7.14, 3.326, 22.348], [3.698, 0.192, 16.969], [1.346, 0.751, 14.597], [8.895, 2.033, 21.978], [1.893, 8.536, 20.406], [3.641, 3.33, 22.347], [0.145, 9.947, 20.889], [7.401, 2.164, 18.204], [7.261, 7.304, 18.449], [7.303, 9.731, 18.811], [1.044, 7.478, 15.346], [3.687, 4.18, 18.719], [7.146, 4.7, 20.879], [0.144, 6.134, 22.407], [-0.098, 2.218, 17.544], [3.645, 0.891, 22.406], [5.391, 3.289, 20.392], [5.392, 8.537, 20.406], [0.123, 4.466, 18.788], [5.854, 9.015, 13.811], [0.145, 0.889, 22.408], [0.147, 3.328, 22.346], [0.288, 9.761, 18.647], [1.894, 7.28, 21.985], [2.192, 4.267, 16.607], [7.15, 6.133, 22.409], [8.894, 0.556, 20.598], [5.396, 0.562, 20.595], [-0.171, 6.025, 14.648], [2.207, 1.386, 17.532], [5.51, 9.57, 16.928], [2.054, 9.34, 16.665], [8.896, 5.812, 20.591], [8.892, 8.533, 20.404], [3.644, 6.135, 22.405], [7.049, 0.46, 17.219], [7.143, 9.947, 20.891], [5.395, 2.037, 21.976], [7.177, 4.607, 18.7], [1.718, 3.256, 18.14], [5.341, 6.946, 16.74], [5.12, 1.6, 17.328], [1.895, 2.038, 21.975], [3.664, 9.605, 18.774], [1.893, 5.814, 20.591], [7.902, 2.156, 11.966], [8.839, 0.383, 16.583], [5.54, 3.278, 18.265], [7.145, 0.888, 22.411], [8.896, 7.28, 21.985], [0.144, 8.575, 22.361], [5.396, 7.283, 21.987], [3.477, 7.029, 18.367], [7.14, 8.574, 22.362], [5.444, 4.474, 16.678], [6.619, 0.425, 14.891], [8.06, 4.866, 13.615], [5.33, 2.163, 12.34], [1.731, 8.972, 13.746], [8.49, 9.825, 12.927], [6.207, 9.959, 14.353], [-0.22, 9.182, 15.408], [8.149, 8.411, 18.989], [6.21, 1.496, 11.314], [8.51, 1.966, 12.942]]}, "run_times": ["melt and quench of 2 cells with the learned potential PET-MAD, 64 runs (154 atoms): 2,190 to 4,213 s each on 4 vCPUs (AMD EPYC, Intel Xeon).", "r²SCAN relaxation, 121 runs (154 atoms): 111 to 4,008 s each on 16 vCPUs (AMD EPYC, Intel Xeon).", "HSE06 single point, 4 runs (154 atoms): 328 to 388 s each on 16 vCPUs (AMD EPYC)."]}